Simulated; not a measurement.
{"formula": "BaZn2O3", "space_group": "Immm", "property": "point defect", "of": {"defect": "Ba vacancy"}, "method": {"name": "HSE06 supercell at one k-point, with the atoms held where r²SCAN left them after a search in PBEsol, and corrected for its size", "program": "VASP 6.6.1, with our DFT code for the band gap and the permittivities, and pydefect 0.10.1 for the correction", "known_error": "This sort of defect wasn't checked systematically, but donors' levels deeper than 0.1 eV were 0.3 eV from measured ones on average, and anion vacancies' 0.5 eV."}, "notes": ["Charges from +2 to −2 were calculated, in a supercell of 54 atoms whose images lie 9.9 Å apart. There, at one mean-value k-point, away from Γ, VASP relaxed 18 defect structures with PBEsol, and then, with r²SCAN, the best at each charge that the defect held. A relaxation stops, often at its first step in the second functional, once it is predicted to gain under 4 meV more in the first or 8 meV in the second, and that gain is counted. One that runs out of steps may have up to 50 meV left. The size correction (after Kumagai and Oba) uses a static permittivity of 16 to 39 by axis.", "At a charge of 0 or above, the vacancy's holes can bond the anions around it in many ways. So further starting structures brought those anions together, or moved one towards the empty site. The most promising new structures, if any, were also relaxed in r²SCAN, and count where it finds them clearly lower. A still lower one isn't ruled out.", "Only the nearest neighbours are listed, so longer bonds may be left out.", "The remaining notes are on the crystal's structure and ground state.", "The gap of an oxide of Zn, Cd, In or tetravalent Sn in r²SCAN is often half the real one."], "caution": "Some of these results are doubtful; see the notes after them.", "structure": {"cell": {"a": 3.531, "b": 4.31, "c": 10.47}, "sites": [["Ba", "2a", 0, 0, 0], ["Zn", "4i", 0, 0, 0.3111], ["O", "2c", 0.5, 0.5, 0], ["O", "4j", 0.5, 0, 0.2146]], "relaxed_in": "r²SCAN", "starting_structure": "a calculated one from the Alexandria database"}, "values": {"host_band_gap_eV": 3.15, "stable_charges": null, "transition_levels": [{"charges": "0/-2", "above_valence_band_eV": null, "below_conduction_band_eV": null}]}, "ground_state": {"method": "r²SCAN", "program": "our DFT code", "energy_above_hull_meV_per_atom": 23, "magnetic_order": "none"}, "notes_on_the_results": {"notes": ["VASP then ran HSE06 on three of the defect's structures and on the perfect cell, with the atoms held. Those are the states that were stable in r²SCAN or might become so, and the hybrid hasn't tested any other charge. The valence-band top is the perfect cell's highest level, moved by r²SCAN's step from its k-point to the true top, and the gap of 3.2 eV is HSE06's by our DFT code.", "As the Fermi level rises through the gap, the defect's charge seems to go from 0 to −2. (0/−2) isn't settled: at a charge of −1, the search for a trapped hole found only one that has at most a quarter of its orbital on any one atom, and whose depth this method can't give. Such a carrier can still be a small polaron that one atom shares with its neighbours. By r²SCAN or r²SCAN+rVV10, with the self-interaction taken out, most that we examined had over two thirds of their orbital on seven atoms. Whatever that state's energy, the charges 0 and −2 cross 0.19 eV above the valence-band top and 2.96 eV below the conduction-band bottom. The charge of 0 may not be stable at all, since the state at a charge of −1 may lie lower. No positive state was found to be stable in the gap (though the crossing (+2/0) lies only 0.11 eV inside the valence band).", "Counting from the valence-band top, the study from r²SCAN's energies, in the same gap, has (0/−2) unsettled at 0.15 eV. Not all of that study's levels are settled.", "At a charge of −2, its 8 nearest O (at first 2.79 to 2.86 Å away) move about 0.1 Å outwards, and its 2 nearest Zn (at first 3.26 Å away) move about 0.1 Å inwards. At a charge of 0, one O atom nearby moves 2.3 Å, and then has 1 O at 1.50 Å.", "At a charge of +2, HSE06 leaves a force of 0.7 eV/Å, net of any in the perfect cell, on an atom of a localised state that misses being stable by 0.22 eV, so that state might gain up to some tenths of an eV by relaxing.", "HSE06 often makes so wide a gap too narrow, by a few tenths of an eV or, in the widest, by over 2 eV, so levels may lie further from one edge or both than is given, and one just inside the true gap may be missed."]}, "run_times": {"this_property": ["Our DFT code, r²SCAN single point (6 atoms, 128 k-points): 3 s on 4 vCPUs (AMD EPYC 9R14).", "Our DFT code, HSE06 single point (6 atoms, 128 k-points): 16 s on 16 vCPUs (AMD EPYC).", "Our DFT code, r²SCAN single point with band energies (6 atoms, 243 k-points, bands at 4 k-points): 7 s on 4 vCPUs (Intel Xeon).", "Our DFT code, r²SCAN DFPT Γ-point phonons, permittivity and Born charges with their ground state (6 atoms, 200 k-points, further k-points of its own for the field's response): 15 s on 16 vCPUs (AMD EPYC).", "pydefect, finite-size charge corrections, 25 runs: 2 to 5 s each on 4 vCPUs, summing to 61 s.", "Its runs, timed or not, include those on the perfect crystal, and the semilocal search for the defect's structures."]}}